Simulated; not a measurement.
{"formula": "CoF2", "space_group": "Pnma", "property": "refractive index and optical absorption", "method": {"name": "r²SCAN+U by independent particles, moved to HSE06's gap, without excitons, local fields, phonons or spin–orbit coupling", "program": "dft", "known_error": "We have no test on magnets, and in our tests on 54 other crystals with direct gaps over 1.2 eV, it missed the refractive index measured below the gap by 3% on average."}, "notes": ["In a magnet one shift for all transitions is crude, and those within an ion's own shell, which colour many such crystals, are missing.", "The onsets share the error of HSE06's gap. In our tests on 44 magnetic insulators of 3d metals, HSE06 missed the measured gap, mostly an edge of absorption, by 0.7 eV on average, and was usually too wide.", "Coordinates of k are in the reciprocal axes of the conventional cell.", "The remaining notes are on the crystal's structure and ground state.", "In our tests on five chlorides and bromides, the gap in r²SCAN with a U was up to 1.5 eV too narrow. We have tested no fluoride, whose gap may be several eV too narrow.", "r²SCAN+U can choose the wrong magnetic order, or give one to a crystal that really has none."], "caution": "Some of these results are doubtful; see the notes after them.", "structure": {"cell": {"a": 9.873, "b": 3.186, "c": 4.593}, "sites": [["Co", "4c", 0.1308, 0.25, 0.0967], ["F", "4c", 0.2586, 0.25, 0.4391], ["F", "4c", 0.486, 0.25, 0.7254]], "relaxed_in": "r²SCAN+U (U = 2.3 eV on Co)", "starting_structure": "a calculated one from the Alexandria database"}, "values": {"refractive_index_at_long_wavelengths": 1.53, "electronic_permittivity": 2.34, "refractive_index_at_589_nm": 1.54, "refractive_index_at_589_nm_by_polarisation": {"along a": 1.55, "along b": 1.56, "along c": 1.51}, "birefringence_at_long_wavelengths": 0.05, "birefringence_at_589_nm": 0.052, "abbe_number": 67, "onset_of_direct_absorption_at_1_per_μm_eV": 5.42, "onset_above_band_gap_eV": 0.3, "onset_of_direct_absorption_at_10_per_μm_eV": 7.03, "direct_absorption_at_589_nm_per_μm": 0, "efficiency_of_an_ideal_solar_cell_0.5_μm_thick_by_direct_absorption_percent": 0.0}, "measured": ["Measured on CoF2 (rutile, P42/mnm): electronic permittivity 2.25 (single crystal, in the basal plane, 300 K, infrared reflectivity).", "Measured on CoF2 (P42/mnm): refractive index 1.547 (at 589 nm, greatest principal value).", "Measured on CoF2 (P42/mnm): refractive index 1.52 (at 589 nm, in the basal plane).", "Measured on CoF2 (P42/mnm): refractive index 1.547 (at 589 nm, along c)."], "ground_state": {"method": "r²SCAN+U", "program": "dft", "energy_above_hull_meV_per_atom": 42, "magnetic_order": "antiferromagnetic"}, "notes_on_the_results": {"notes": ["Every transition is moved up by 1.11 eV, which makes the least direct gap 5.13 eV, as in HSE06. That is also its band gap, to within 0.02 eV.", "The transition across r²SCAN+U's least direct gap, at a point near k = (0, 0.43, 0.5), is forbidden or nearly so: its Kane energy 2|p|²/m is under 0.01 eV. No transition at that point up to 3.0 eV higher has a mean Kane energy of 1 eV.", "Some polarisation reaches 1 per μm at 5.21 eV, but from 5.48 to 6.02 eV none does, and only at 6.07 eV do they all. By axis, it is first reached at 6.04 eV along a, 5.21 eV along b and 6.07 eV along c. In between, the strongest absorption falls back to 0.03 per μm, at 5.83 eV.", "Up to 12 eV, the mean ε₂, smoothed by 0.1 eV, has peaks of 0.55 at 7.2 eV and 2.2 at 10.0 eV.", "A weaker band lies below the main absorption, and the onset at 1 per μm may be either's.", "The remaining notes are on the crystal's structure and ground state.", "The crystal's relaxation moved far from the starting structure.", "The crystal lies 42 meV per atom above another structure of this formula, a measured one (COD 2103614) in space group P4_2/mnm."]}, "run_times": {"this_property": ["HSE06 single point with band energies (12 atoms, 32 k-points, bands at 8 k-points, spin-polarised): 31 s on 16 vCPUs (AMD EPYC).", "r²SCAN+U single point with independent-particle optics (12 atoms, 270 k-points, 135-point k-mesh for the optics, 116 bands, k·p interpolation between the k-points, spin-polarised): 40 s on 16 vCPUs (AMD EPYC).", "r²SCAN+U single point with independent-particle optics (12 atoms, 270 k-points, 1 k-point for the optics, 41 empty bands, spin-polarised): 54 s on 16 vCPUs (AMD EPYC).", "Together these used 33 vCPU-minutes."]}}